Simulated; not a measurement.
{"formula": "GeI3Br4", "space_group": "Amm2", "property": "electric field gradients and quadrupole couplings", "method": {"name": "r²SCAN+rVV10", "program": "dft", "known_error": "In our tests on 74 crystals, 83 quadrupole couplings of various elements lay typically 10% from the measured ones, and within 25% four times in five, though small ones can be far off."}, "notes": ["The gradients are for atoms at rest. Vzz is the tensor's principal value of largest size. A coupling is the size of eQVzz/h, for the isotope's tabulated quadrupole moment Q (Stone, IAEA, INDC(NDS)-0833, 2021). A site's number counts its element's sites in the structure's order.", "Spin–orbit coupling is left out, which can move the gradients at and beside I. In our tests it moved some heavy elements' by next to nothing, and Bi's in Bi₂Se₃ by over half."], "caution": "The crystal's structure or ground state is in some doubt; see the notes after the results.", "structure": {"cell": {"a": 8.062, "b": 12.051, "c": 6.428}, "sites": [["Ge", "2a", 0, 0, 0], ["I", "2b", 0.5, 0, 0.3327], ["I", "4e", 0.5, 0.2412, 0.3452], ["Br", "4c", 0.2243, 0, 0.7821], ["Br", "4d", 0, 0.1545, 0.2057]], "relaxed_in": "r²SCAN+rVV10", "starting_structure": "a calculated one from the Alexandria database"}, "values": {"sites": {"Ge": {"Vzz_1e21_V_per_m2": -0.54, "asymmetry": 0.78, "isotope": "73Ge", "quadrupole_coupling_size_MHz": 2.57, "highest_NQR_line_MHz": 0.407}, "I1": {"Vzz_1e21_V_per_m2": 145, "asymmetry": 0.11, "isotope": "127I", "quadrupole_coupling_size_MHz": 2420, "highest_NQR_line_MHz": 724}, "I2": {"Vzz_1e21_V_per_m2": -77.7, "asymmetry": 0.06, "isotope": "127I", "quadrupole_coupling_size_MHz": 1293, "highest_NQR_line_MHz": 388}, "Br1": {"Vzz_1e21_V_per_m2": 57.9, "asymmetry": 0.04, "Vzz_axis": "towards a neighbouring Ge", "isotope": "79Br", "quadrupole_coupling_size_MHz": 432, "highest_NQR_line_MHz": 216}, "Br2": {"Vzz_1e21_V_per_m2": 58.4, "asymmetry": 0.0, "Vzz_axis": "towards a neighbouring Ge", "isotope": "79Br", "quadrupole_coupling_size_MHz": 436, "highest_NQR_line_MHz": 218}}}, "ground_state": {"method": "r²SCAN+rVV10", "program": "dft", "energy_above_hull_meV_per_atom": 42, "magnetic_order": "none"}, "notes_on_the_results": {"notes": ["By Löwdin's projections, Br1's p orbital along the axis of Vzz holds 1.40 electrons, and the two across it 1.92 each on average; Br2's p orbital along the axis of Vzz holds 1.40 electrons, and the two across it 1.92 each on average. These counts move charge from anions to cations, so they compare only between sites with like neighbours, and to about 0.03 electron. In our tests such counts followed large changes of a gradient, but not always those of about 10%.", "At Ge, I1 and I2, a coarser mesh of k-points may change the gradient by up to a quarter, or by 0.04 × 10²¹ V/m² where it is small.", "The remaining notes are on the crystal's structure and ground state.", "The crystal's relaxation began in space group Pm with 16 atoms in the primitive cell, and ended within 0.03 Å of the higher symmetry of space group Amm2.", "In our runs, under 1% of the halogen-rich crystals that began from a measured structure were metals without moments. So the real crystal may distort, split its valences or take moments, and have a gap, though HSE06 seldom opened one in such a metal's own structure."]}, "run_times": {"this_property": ["r²SCAN+rVV10 single point with electric field gradients, 2 runs (8 atoms): 17 s (600 k-points) and 32 s (1,280 k-points) on 16 vCPUs (Intel Xeon).", "r²SCAN+rVV10 single point (8 atoms, 320 k-points): 35 s on 16 vCPUs (Intel Xeon).", "Together these used 22 vCPU-minutes."]}}